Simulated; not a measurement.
{"formula": "HgGa2O4", "space_group": "Fd-3m", "property": "Bader charges", "method": {"name": "r²SCAN, with Bader's analysis of the density", "program": "our DFT code", "known_error": "In our tests on over 100 crystals, our DFT code's and VASP's mean charges of an element differed by 0.01 e in the median, and by about 0.3 e at most, in perchlorates, where our DFT code's match a calculation with all the electrons."}, "notes": ["A Bader charge is not an oxidation state: in a salt it's usually smaller, and in an alloy it also counts how the atoms share the space.", "Our own script averages the atoms' charges, and gives any maximum of the density on a bond between two like atoms of a non-metal or metalloid to those atoms.", "The values leave out spin–orbit coupling.", "The remaining notes are on the crystal's structure and ground state.", "The gap in r²SCAN is typically 20 to 30% too narrow, by our tests."], "caution": "The crystal's structure or ground state is in some doubt; see the notes after the results.", "structure": {"origin_choice": 2, "cell": {"a": 8.693}, "sites": [["Hg", "8a", 0.125, 0.125, 0.125], ["Ga", "16d", 0.5, 0.5, 0.5], ["O", "32e", 0.2702, 0.2702, 0.2702]], "relaxed_in": "r²SCAN", "starting_structure": "a calculated one from the Materials Project"}, "values": {"mean_charges_e": {"Hg": 1.03, "Ga": 1.98, "O": -1.25}, "mean_basin_volumes_Å3": {"Hg": 19.6, "Ga": 7.4, "O": 11.9}}, "ground_state": {"method": "r²SCAN", "program": "our DFT code", "energy_above_hull_meV_per_atom": 48, "magnetic_order": "none"}, "notes_on_the_results": {"notes": ["The remaining notes are on the crystal's structure and ground state.", "Another structure of this formula, one from the Materials Project in space group Pnma, lies 16 meV per atom below the crystal."]}, "run_times": {"this_property": ["Our DFT code, r²SCAN single point with Bader charges (14 atoms, 6×6×6 k-mesh): 20 s on 4 vCPUs (Intel Xeon)."]}}